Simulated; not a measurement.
{"conductor": "Ru (hcp)", "grain_boundary": "asymmetric 70° boundary (10 -6 -4 1)/(8 -6 -2 -9)", "guest": "N", "series": ["One N atom in each repeat of the asymmetric 70° boundary (10 -6 -4 1)/(8 -6 -2 -9) of Ru (hcp)"], "method_of_the_energies": "Plane-wave PAW DFT in our DFT code, at 0 K, without vibrations or spin–orbit coupling. The periodic cell has 238 atoms, and two boundaries about 16 Å apart, which an inversion makes alike. r²SCAN relaxed its atoms (to 0.015 eV/Å, on a coarser mesh, and without the program's test for saddles) and its third vector. The energies are single points on a mesh of 20 k-points in the whole zone, in a single layer along the normal, with a Gaussian smearing of 0.15 eV extrapolated to none, and with the search for lower electronic states on. Those in PBEsol and RPBE are on r²SCAN's structures, scaled evenly to each method's own bulk volume. The plane waves fade out smoothly around 540 eV in r²SCAN, 510 eV in PBEsol and 510 eV in RPBE. The segregation energy is the cost of moving the guest to the boundary from the perfect crystal, so a negative one favours the boundary. In the perfect crystal the guest has the lowest of 3 forms that r²SCAN relaxed, in holes that a learned potential proposed or in an atom's place. That cell is fixed, and has 144 sites and 66 k-points. Any of the host's atoms that are gained or lost count at the bulk's energy. The clean boundary has the same cutoffs and k-points.", "method_of_the_resistance": "Landauer transmission at zero bias between two semi-infinite perfect crystals, from plane-wave PAW DFT in our DFT code, in r²SCAN, PBEsol and LAK (the meta-GGA of Lebeda, Aschebrock and Kümmel), all on one structure. The junction's potential comes from a slab of 344 atoms, with about 15 Å or more of each crystal, k-points that span 38 Å or more, a Gaussian smearing of 0.1 eV and no search for lower electronic states. Each crystal's potential comes from a bulk run of its own. The plane waves fade out smoothly around 540 eV in r²SCAN, 510 eV in PBEsol and 570 eV in LAK. The conductance per area, G, is averaged over the electrons' energies at 300 K, with the atoms at rest, and is summed over 52 inequivalent k-points in r²SCAN, on a fixed mesh of 10×10. With G₁ and G₂ the perfect crystals' ballistic conductances, the specific resistance is 1/G − (1/G₁ + 1/G₂)/2, a formula that takes the arriving electrons' directions to be randomised. 1 fΩ m² is 10⁻¹⁵ Ω m². The junction is one boundary of the periodic cell, cut midway to the next on each side, and not relaxed again. The program's second, refined self-consistent run was left out.", "structure_found_by": "The clean boundary is the lowest that r²SCAN relaxed after a search on learned potentials. The learned potential PET-MAD relaxed one N atom in each of 152 of the boundary's holes, which gave 130 unlike sites that lie within 4 Å of its plane and beside a disturbed atom. This series takes that potential's three lowest, and others spread evenly over its ranks. This one was number 3 from the lowest, and r²SCAN relaxed it, with no annealing. The guests repeat with the cell.", "tests": "For three lone O and C atoms at such boundaries in Ru and Cu, finer meshes at the boundary changed the segregation energy by at most 0.025 eV (2.5%). A finer sum over k-points, with 15 Å of each crystal in place of 11, changed the added resistance by at most 3% of itself. Thicker grains weren't tested with a guest. Without one, grains about 1.7 times as thick changed the resistance by 7% in MoSi2, by 4% in Cu and by under 2% in seven other conductors. On 15 ordered grain boundaries in 11 conductors, 25 Å of each crystal in the slab changed the resistance by at most 0.5%. As a second code, SIESTA with TBtrans repeated 21 of our smaller general boundaries and faults in PBEsol, on the same structures and by the same formula. Of those, 9 had guests, and all were drawn at random. Our DFT code's whole resistance differed from SIESTA's by a median 0.9%, and by at most 19%.", "lab_check": "We found no usable measurement of what a known amount of an impurity adds to a boundary's resistance. On elemental metals' clean boundaries this method missed its lab check, as in earlier studies, since real polycrystals resisted up to several times as much. These energies haven't been compared with measurements.", "geometry": {"chosen": "At random, from the boundaries with unlike planes on the two sides that fit a small periodic cell, are turned by over 15° and lie over 10° from a symmetric one. It stands for a general boundary, but isn't a draw from a real film's.", "lower grain": {"plane": "(10 -6 -4 1)", "along_x": "[0 -1 1 -2]"}, "upper grain": {"plane": "(8 -6 -2 -9)", "along_x": "[-2 -5 7 0]"}, "disorientation_deg": 70, "that_smallest_equivalent_rotation's_axis_from_the_boundary's_normal_deg": 36, "largest_strain_of_either_grain_in_the_plane_percent": 0.14, "r²SCAN_lattice_constants_A": [2.704, 2.704, 4.262]}, "guests_per_nm2": 0.99, "segregation_energy_eV": {"r²SCAN": -2.0, "PBEsol": -1.95, "RPBE": -1.87}, "resistance": {"r²SCAN": {"specific_resistance_fOhm_m2": 0.79, "conductance_per_fOhm_m2": 0.7022, "perfect_crystal's_ballistic_conductance_per_fOhm_m2": {"lower grain": 1.48, "upper grain": 1.69}, "percent_of_channels_reflected": {"lower grain": 52.6, "upper grain": 58.3}, "percent_that_must_reflect_for_want_of_a_channel_at_the_same_wavevector_of_this_cell": {"lower grain": 0.0, "upper grain": 12.0}, "change_in_the_resistance_on_every_other_k_point_percent": 0.2}, "PBEsol": {"specific_resistance_fOhm_m2": 0.793, "conductance_per_fOhm_m2": 0.6996, "perfect_crystal's_ballistic_conductance_per_fOhm_m2": {"lower grain": 1.48, "upper grain": 1.68}, "percent_of_channels_reflected": {"lower grain": 52.6, "upper grain": 58.3}, "percent_that_must_reflect_for_want_of_a_channel_at_the_same_wavevector_of_this_cell": {"lower grain": 0.0, "upper grain": 13.0}, "change_in_the_resistance_on_every_other_k_point_percent": 0.2}, "LAK": {"specific_resistance_fOhm_m2": 0.797, "conductance_per_fOhm_m2": 0.6992, "perfect_crystal's_ballistic_conductance_per_fOhm_m2": {"lower grain": 1.48, "upper grain": 1.69}, "percent_of_channels_reflected": {"lower grain": 52.9, "upper grain": 58.6}, "percent_that_must_reflect_for_want_of_a_channel_at_the_same_wavevector_of_this_cell": {"lower grain": 0.0, "upper grain": 12.0}, "change_in_the_resistance_on_every_other_k_point_percent": 0.1}}, "its_range_across_methods_as_percent_of_their_mean": 0.9, "resistivity_that_one_such_boundary_across_a_line_every_10_nm_would_add_uOhm_cm": {"r²SCAN": 7.9, "PBEsol": 7.93, "LAK": 7.97}, "the_clean_boundary": {"r²SCAN_energy_J_m2": 2.21, "specific_resistance_fOhm_m2": {"r²SCAN": 0.76, "PBEsol": 0.763, "LAK": 0.765}}, "added_resistance": {"fOhm_m2": {"r²SCAN": 0.031, "PBEsol": 0.03, "LAK": 0.032}, "as_percent_of_the_clean": {"r²SCAN": 4.0, "PBEsol": 3.9, "LAK": 4.2}, "agreement": "Every method has the resistance rise.", "fOhm_m2_on_every_other_k_point": {"r²SCAN": 0.03, "PBEsol": 0.031, "LAK": 0.03}}, "the_boundary": {"about": "In r²SCAN, against the perfect crystal with as many atoms. An atom is disturbed if its dozen or so nearest neighbours lie, as a root mean square, over 0.26 Å from their places on either side. Those counts, the distances and the holes are of the host's atoms alone. A guest's neighbours reach to 1.25 times its shortest bond to another element, allowing for the atoms' sizes.", "guests": [{"height_over_the_boundary's_plane_A": 1.7, "neighbours_A": [["Ru", 1.92], ["Ru", 1.94], ["Ru", 1.95], ["Ru", 1.96]], "Voronoi_volume_A3": 10.6, "Bader_charge_e": -1.01}], "the_guest_in_the_bulk": {"sort": "an added atom", "neighbours_A": [["Ru", 2.01], ["Ru", 2.01], ["Ru", 2.01], ["Ru", 2.01], ["Ru", 2.01], ["Ru", 2.01]], "Voronoi_volume_A3": 8.1, "Bader_charge_e": -1.13}, "farthest_that_a_host_atom_moved_A": 0.86, "with_the_guests": {"repeat's_area_A2": 100.7, "excess_volume_A3_per_A2": 0.33, "disturbed_atoms_per_nm2": 38.7, "thickness_of_their_layer_A": 7.4, "change_in_pairs_within_3.24_A_per_nm2": {"Ru–Ru": -16.9}, "shortest_distances_A": {"Ru–Ru": {"here": 2.38, "in_the_bulk": 2.64}}, "roomiest_hole's_distance_to_its_atoms_A": {"here": 2.12, "in_the_bulk": 1.89}}, "clean": {"repeat's_area_A2": 100.7, "excess_volume_A3_per_A2": 0.29, "disturbed_atoms_per_nm2": 38.7, "thickness_of_their_layer_A": 6.9, "change_in_pairs_within_3.24_A_per_nm2": {"Ru–Ru": -16.9}, "shortest_distances_A": {"Ru–Ru": {"here": 2.39, "in_the_bulk": 2.64}}, "roomiest_hole's_distance_to_its_atoms_A": {"here": 2.11, "in_the_bulk": 1.89}}}, "structure": {"repeat_in_the_plane_A": [[9.7382, 0.0, 0.0], [4.1066, 10.3436, 0.0]], "lower_crystal": {"fills_the_heights_below_A": -0.134, "vectors_A": [[-9.7382, 0.0, 0.0], [-4.1066, -10.3436, 0.0], [-3.7427, -2.0334, 0.2681]], "atoms_A": [["Ru", 5.054, 1.687, -1.586], ["Ru", 3.558, 0.169, -0.022]]}, "atoms_between_A": [["Ru", 3.565, 0.164, -0.022], ["Ru", 10.28, 10.18, 0.022], ["Ru", 3.91, 8.489, 0.293], ["Ru", 6.547, 8.136, 0.313], ["Ru", 9.914, 6.444, 0.532], ["Ru", 2.802, 6.114, 0.567], ["Ru", 6.176, 4.417, 0.783], ["Ru", 8.795, 4.07, 0.804], ["Ru", 2.446, 2.372, 1.021], ["Ru", 5.062, 2.04, 1.079], ["Ru", 8.42, 0.351, 1.31], ["Ru", 1.319, 0.006, 1.355], ["Ru", 8.792, 8.664, 1.603], ["Ru", 11.403, 8.322, 1.671], ["Ru", 5.033, 6.629, 1.89], ["Ru", 7.661, 6.286, 1.923], ["Ru", 11.053, 4.59, 2.09], ["Ru", 3.929, 4.251, 2.137], ["Ru", 9.934, 2.207, 2.381], ["Ru", 7.304, 2.542, 2.398], ["Ru", 3.557, 0.505, 2.669], ["Ru", 6.166, 0.182, 2.716], ["Ru", 3.914, 8.849, 2.932], ["Ru", 6.516, 8.491, 2.984], ["Ru", 9.931, 6.813, 3.242], ["Ru", 2.783, 6.489, 3.265], ["Ru", 8.814, 4.41, 3.426], ["Ru", 6.174, 4.768, 3.49], ["Ru", 2.441, 2.699, 3.707], ["Ru", 5.056, 2.383, 3.752], ["Ru", 8.412, 0.705, 3.944], ["Ru", 1.351, 0.335, 4.027], ["Ru", 8.829, 8.996, 4.284], ["Ru", 11.426, 8.713, 4.403], ["Ru", 7.629, 6.655, 4.554], ["Ru", 5.011, 7.023, 4.597], ["Ru", 11.02, 4.88, 4.75], ["Ru", 3.923, 4.614, 4.753], ["Ru", 9.969, 2.527, 4.982], ["Ru", 7.309, 2.91, 5.061], ["Ru", 3.566, 0.829, 5.377], ["Ru", 6.168, 0.537, 5.434], ["Ru", 6.691, 8.781, 5.782], ["Ru", 9.829, 7.175, 5.934], ["Ru", 8.767, 4.842, 5.966], ["Ru", 12.327, 6.791, 5.967], ["Ru", 6.148, 5.284, 6.231], ["Ru", 5.042, 2.891, 6.255], ["Ru", 2.362, 2.946, 6.475], ["Ru", 8.559, 0.288, 6.481], ["Ru", 1.291, 0.455, 6.622], ["Ru", 4.281, 8.514, 6.715], ["Ru", 8.754, 9.37, 7.17], ["Ru", 3.698, 5.024, 7.184], ["Ru", 11.349, 8.708, 7.368], ["Ru", 9.53, 2.574, 7.375], ["Ru", 10.788, 5.02, 7.451], ["Ru", 7.01, 2.073, 7.703], ["Ru", 7.735, 6.987, 7.709], ["Ru", 7.987, 4.447, 8.184], ["Ru", 4.229, 1.747, 8.216], ["Ru", 6.244, 9.035, 8.433], ["Ru", 5.156, 6.678, 8.466], ["Ru", 5.513, 4.042, 8.606], ["Ru", 1.656, 1.451, 8.818], ["N", 8.825, 10.313, 8.837], ["Ru", 12.2, 6.407, 9.006], ["Ru", 2.767, 3.729, 9.104], ["Ru", 3.611, 8.74, 9.264], ["Ru", 8.815, 1.015, 9.267], ["Ru", 9.558, 6.018, 9.547], ["Ru", 9.971, 3.405, 9.707], ["Ru", 6.261, 0.627, 9.816], ["Ru", 10.723, 8.375, 9.831], ["Ru", 6.92, 5.657, 10.118], ["Ru", 7.324, 2.967, 10.201], ["Ru", 8.051, 7.968, 10.349], ["Ru", 3.529, 0.218, 10.373], ["Ru", 4.32, 5.299, 10.603], ["Ru", 4.693, 2.655, 10.721], ["Ru", 5.082, 10.255, 10.835], ["Ru", 5.45, 7.672, 10.888], ["Ru", 11.458, 4.939, 11.178], ["Ru", 2.09, 2.279, 11.272], ["Ru", 12.172, 9.879, 11.418], ["Ru", 12.547, 7.309, 11.43], ["Ru", 8.822, 4.542, 11.704], ["Ru", 9.204, 1.899, 11.759], ["Ru", 9.552, 9.493, 11.956], ["Ru", 9.939, 6.914, 11.994], ["Ru", 6.205, 4.177, 12.251], ["Ru", 6.561, 1.52, 12.273], ["Ru", 6.937, 9.15, 12.488], ["Ru", 7.327, 6.566, 12.518], ["Ru", 3.582, 3.804, 12.783], ["Ru", 3.955, 1.168, 12.815], ["Ru", 4.319, 8.784, 13.028], ["Ru", 4.7, 6.19, 13.069], ["Ru", 10.689, 3.434, 13.313], ["Ru", 1.33, 0.809, 13.349], ["Ru", 11.437, 8.425, 13.565], ["Ru", 11.819, 5.809, 13.614], ["Ru", 8.068, 3.053, 13.838], ["Ru", 8.45, 0.433, 13.885], ["Ru", 8.816, 8.054, 14.106], ["Ru", 9.191, 5.445, 14.153], ["Ru", 5.448, 2.704, 14.388], ["Ru", 5.827, 0.073, 14.42], ["Ru", 6.192, 7.683, 14.641], ["Ru", 6.574, 5.071, 14.685], ["Ru", 2.829, 2.327, 14.913], ["Ru", 7.312, 10.043, 14.955], ["Ru", 3.577, 7.313, 15.17], ["Ru", 3.949, 4.703, 15.221], ["Ru", 9.944, 1.954, 15.444], ["Ru", 4.691, 9.689, 15.497], ["Ru", 10.689, 6.948, 15.712], ["Ru", 11.064, 4.338, 15.757], ["Ru", 7.324, 1.589, 15.99], ["Ru", 11.809, 9.313, 16.028]], "upper_crystal": {"fills_the_heights_above_A": 16.138, "vectors_A": [[-9.7382, 0.0, 0.0], [-4.1066, -10.3436, 0.0], [0.7426, 4.988, 0.2679]], "atoms_A": [["Ru", 8.066, 6.578, 16.25], ["Ru", 8.444, 3.961, 16.294]]}}, "run_times": ["relaxations of the guest in the boundary's holes, on the learned potential PET-MAD (238 atoms): 733 s on 32 vCPUs (AMD EPYC).", "r²SCAN relaxation of the boundary with its guest, in our DFT code (238 atoms): 193 s on 32 vCPUs (AMD EPYC).", "r²SCAN single points of the grains' perfect crystals, in our DFT code, 2 runs (2 atoms): 10 to 12 s each on one H200.", "r²SCAN relaxation of the clean boundary, in our DFT code (236 atoms): 16 s on one H200.", "relaxations of the guest in the perfect crystal's holes, on the learned potential PET-MAD (145 atoms): 69 s on 32 vCPUs (AMD EPYC).", "r²SCAN relaxation of the guest in the perfect crystal, in our DFT code, 3 runs (144 to 145 atoms): 16 to 20 s each on one H200.", "r²SCAN single point of the perfect supercell, in our DFT code (144 atoms): 56 s on 16 vCPUs (AMD EPYC).", "r²SCAN single point of the guest in the perfect crystal, in our DFT code (145 atoms): 98 s on one H200.", "r²SCAN single point of the perfect supercell, in our DFT code (144 atoms): 72 s on one H200.", "PBEsol relaxation of the bulk, in our DFT code (2 atoms): 8 s on 16 vCPUs (AMD EPYC).", "PBEsol single point of the guest in the perfect crystal, in our DFT code (145 atoms): 56 s on one H200.", "PBEsol single point of the perfect supercell, in our DFT code (144 atoms): 40 s on one H200.", "RPBE relaxation of the bulk, in our DFT code (2 atoms): 9 s on 16 vCPUs (AMD EPYC).", "RPBE single point of the guest in the perfect crystal, in our DFT code (145 atoms): 58 s on one H200.", "RPBE single point of the perfect supercell, in our DFT code (144 atoms): 44 s on one H200.", "r²SCAN single point of the bicrystal with its guests, in our DFT code (238 atoms): 98 s on one H100.", "PBEsol single point of the bicrystal with its guests, in our DFT code (238 atoms): 49 s on one H100.", "PBEsol single points of the grains' perfect crystals, in our DFT code (2 atoms): 13 s on one H200.", "RPBE single point of the bicrystal with its guests, in our DFT code (238 atoms): 54 s on one H100.", "RPBE single points of the grains' perfect crystals, in our DFT code (2 atoms): 9 s on one H200.", "r²SCAN single point of the bicrystal, in our DFT code (236 atoms): 90 s on one H200.", "PBEsol single point of the bicrystal, in our DFT code (236 atoms): 50 s on one H200.", "RPBE single point of the bicrystal, in our DFT code (236 atoms): 46 s on one H200.", "r²SCAN transmission in our DFT code (344 atoms): 332 s on one H100.", "PBEsol transmission in our DFT code (344 atoms): 307 s on one H100.", "LAK transmission in our DFT code (344 atoms): 380 s on one H100.", "r²SCAN transmission in our DFT code (343 atoms): 297 s on one H200.", "PBEsol transmission in our DFT code (343 atoms): 279 s on one H200.", "LAK transmission in our DFT code (343 atoms): 324 s on one H200.", "r²SCAN relaxation of the boundary with its guests taken out again, in our DFT code (236 atoms): 770 s on 32 vCPUs (AMD EPYC 9755)."]}